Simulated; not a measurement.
{"formula": "V6O13", "space_group": "C2/m", "property": "the elastic constants, and the bulk, shear and Young's moduli, in a hybrid", "method": {"name": "small strains in a hybrid, starting from the crystal as relaxed in r²SCANh", "program": "dft", "run_in": "r²SCANh", "in_general": "The crystal is strained slightly along each independent direction, in the hybrid that relaxed it and its own magnetic order. Each cell's atoms are relaxed on a coarse k-mesh, and r²SCAN's change of stress on a fine one corrects for that, except in a magnetic or correlated insulator, or where a strain nearly closes r²SCAN's gap. The moduli are Hill's means at 0 K. The DFT code relaxes the crystal and each strained cell's atoms, and gives the stresses. Our own scripts combine them and fit the constants.", "caveats": ["Those differ slightly, which adds to the error of any difference between the runs, and can by itself fail a check."]}, "caution": "Some of these results are doubtful; see the notes after them.", "values": {"bulk_modulus_in_GPa": 183, "shear_modulus_in_GPa": 76, "Young's_modulus_in_GPa": 201}, "structure": {"cell": {"a": 11.88, "b": 3.643, "c": 10.125, "beta": 100.89}, "sites": [["V", "4i", 0.0864, 0, 0.6396], ["V", "4i", 0.1471, 0, 0.0029], ["V", "4i", 0.2134, 0, 0.3639], ["O", "2a", 0, 0, 0], ["O", "4i", 0.0596, 0, 0.4056], ["O", "4i", 0.1135, 0, 0.8032], ["O", "4i", 0.1776, 0, 0.1991], ["O", "4i", 0.2471, 0, 0.5904], ["O", "4i", 0.3205, 0, 0.9991], ["O", "4i", 0.3812, 0, 0.3849]], "relaxed_in": "r²SCANh", "starting_structure": "a measured one from the Crystallography Open Database"}, "notes_on_the_results": {"notes": ["The DFT code strained the relaxed crystal in r²SCANh. Its largest moment is 0.79 μB. Its stresses are corrected for a coarse k-mesh by runs of r²SCAN. r²SCAN has next to no gap there, so a second coarse mesh checks that correction. With unscreened exchange a metal's shear constants may be further off.", "Elastic constants in GPa (atoms relaxed under strains of about 2%, x along a and y in the plane of a and b): C₁₁ = 317, C₁₂ = 147, C₁₃ = 96.6, C₂₂ = 373, C₂₃ = 105, C₃₃ = 280, C₄₄ = 64.4, C₅₅ = 68.1, C₆₆ = 56.2, C₁₅ = 1.3, C₂₅ = −1.0, C₃₅ = 10.3, C₄₆ = 0.4.", "A polycrystal, by Hill's mean: bulk modulus 183 GPa, shear modulus 76.4 GPa, Young's modulus 201 GPa, Poisson's ratio 0.32.", "With 36 k-points on the coarse mesh in place of 24, the bulk and shear moduli are 183 and 76.4 GPa, and single strains' stiffnesses move by up to 1%.", "Held at r²SCANh's lattice and not its own, and with its atoms relaxed, r²SCAN gives a bulk modulus of 188 GPa and a shear modulus of 74.8 GPa."], "on_the_method": {"caveats": ["The DFT code strained the relaxed crystal in r²SCANh. Its largest moment is 0.79 μB. Its stresses are corrected for a coarse k-mesh by runs of r²SCAN.", "r²SCAN has next to no gap there, so a second coarse mesh checks that correction. With unscreened exchange a metal's shear constants may be further off.", "With 36 k-points on the coarse mesh in place of 24, the bulk and shear moduli are 183 and 76.4 GPa, and single strains' stiffnesses move by up to 1%."]}}, "run_times": {"this_calculation": ["r²SCAN relaxation in a fixed cell for the elastic constants, 9 runs (19 atoms, 1,350 k-points, spin-polarised): from 9.3 min (8 steps) to 35 min (9 steps) on 16 vCPUs (AMD EPYC), summing to 2.8 h.", "r²SCANh relaxation in a fixed cell for the elastic constants, 9 runs (19 atoms, 24 k-points, spin-polarised): from 6.2 min (7 steps) to 23 min (8 steps) on 16 vCPUs, summing to 1.9 h.", "r²SCAN single point for the elastic constants, 16 runs (19 atoms, spin-polarised): from 9 s (24 k-points) to 14 s (36 k-points) on 4 vCPUs (AMD EPYC), summing to 3.1 min.", "r²SCAN single point for the elastic constants (19 atoms, 36 k-points, spin-polarised): 5 s on 16 vCPUs (AMD EPYC).", "r²SCAN single point for the elastic constants, 9 runs (19 atoms, 1,350 k-points, spin-polarised): 89 s to 7.5 min each on 16 vCPUs, summing to 30 min.", "r²SCANh single point for the elastic constants, 8 runs (19 atoms, 36 k-points, spin-polarised): 93 s to 4.8 min each on 16 vCPUs (AMD EPYC), summing to 22 min.", "Together these used 90 vCPU-hours."]}}